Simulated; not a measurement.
{"formula": "Na2S2", "space_group": "P6_3/mmc", "property": "relaxed structure and ground state", "method": {"name": "r²SCAN0", "program": "dft", "in_general": "The crystal is relaxed with density functional theory in a plane-wave PAW code, using r²SCAN0, a hybrid of r²SCAN with a quarter of exact exchange, with spin. DFT starts from a learned potential's guess (PET-MAD or PET-OMat) where that lies near the starting structure, and from the starting structure too where the guess goes far. A few collinear magnetic orders are tried wherever a moment survives, and the relaxation keeps the starting symmetry unless such an order lowers it. All this is at 0 K, for perfectly ordered crystals, without zero-point energy, spin–orbit coupling, a Hubbard U or long-range dispersion forces. Here r²SCAN relaxes each crystal first and searches its magnetic orders. r²SCAN0 then relaxes it again on a coarser k-mesh, and its energy is corrected to the usual mesh by the change that r²SCAN shows between the two. In HSE06, where we tested it, that leaves an error of about 2 meV per atom in an insulator, and up to 20 in a metal. Where both functionals give a crystal no moments and a gap of over 0.15 eV, and r²SCAN shows that the coarser mesh displaces its structure, that is corrected in the same way.", "caveats": ["This is β-Na₂S₂, one of its two hexagonal forms."]}, "notes": ["Its formula, as written here, counts as 2 formula units."], "values": {"volume_Å3_per_atom": 21.9, "density_g_per_cm3": 2.09, "formation_energy_eV_per_atom": -1.042, "band_gap_eV": 3.32, "least_direct_gap_eV": 3.32, "magnetic_order": "none"}, "structure": {"cell": {"a": 4.45, "c": 10.22}, "sites": [["Na", "2a", 0, 0, 0], ["Na", "2c", "1/3", "2/3", 0.25], ["S", "4f", "1/3", "2/3", 0.6455]], "relaxed_in": "r²SCAN0", "starting_structure": "a calculated one from the Materials Project", "before_relaxation": {"space_group": "P6_3/mmc", "cell": {"a": 4.452, "c": 10.176}, "sites": [["Na", "2a", 0, 0, 0], ["Na", "2c", "1/3", "2/3", 0.25], ["S", "4f", "1/3", "2/3", 0.6442]]}}, "notes_on_the_results": {"notes": ["Relaxed Na₂S₂ (its formula unit is taken as NaS): space group P6_3/mmc, 8 atoms in the primitive cell, 21.90 Å³ per atom, 2.09 g/cm³", "Neighbours: Na1 has 6 S at 2.97 Å [NaS₆ octahedron, angles 83 to 97°]. Na2 has 6 S at 2.78 Å. S has 1 S at 2.14 Å and 6 Na (3 at 2.78 and 3 at 2.97 Å). The shortest Na–Na distance is 3.62 Å.", "Formation energy: −1.042 eV per atom, from bcc Na (space group Im-3m) and orthorhombic S₈ (space group Fddd).", "Magnetism: no moments.", "r²SCAN had relaxed the crystal to 21.96 Å³ per atom.", "Band gap (r²SCAN0): 3.32 eV, direct, at Γ. On this structure r²SCAN's gap is 1.66 eV, and direct."]}, "run_times": {"this_calculation": ["r²SCAN single point, 4 runs (8 atoms): from 4 s (75 k-points, spin-polarised) to 14 s (324 k-points) on 4 vCPUs, summing to 29 s.", "r²SCAN relaxation (8 atoms, 75 k-points, 5 steps): 14 s on 4 vCPUs (Intel Xeon).", "r²SCAN0 relaxation (8 atoms, 50 k-points, 3 steps): 11 s on 16 vCPUs (AMD EPYC).", "r²SCAN single point with band energies, 2 runs (8 atoms, 75 k-points): 4 s (bands at 45 k-points) and 9 s (bands at 3 k-points) on 4 vCPUs.", "r²SCAN0 single point (8 atoms, 75 k-points): 6 s on 16 vCPUs (AMD EPYC).", "Together these used 8.3 vCPU-minutes."]}}